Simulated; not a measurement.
{"formula": "HfO2", "space_group": "Pca2_1", "property": "a calculation that gave no result", "of": {"calculation": "the study of a defect in HSE06", "settings": {"put": "Re", "on": "Hf", "light": true}}, "method": {"name": "the study of a defect in HSE06, for the crystal as relaxed in r²SCAN", "program": "VASP 6.6.1"}, "notes": ["The remaining notes are on the crystal's structure and ground state.", "The gap in r²SCAN is typically 20 to 30% too narrow, by our tests."], "structure": {"cell": {"a": 5.247, "b": 5.031, "c": 5.06}, "sites": [["Hf", "4a", 0.0325, 0.233, 0], ["O", "4a", 0.133, 0.43, 0.3602], ["O", "4a", 0.2321, 0.9611, 0.7499]], "relaxed_in": "r²SCAN", "starting_structure": "a calculated one from the Materials Project"}, "ground_state": {"method": "r²SCAN", "program": "our DFT code", "energy_above_hull_meV_per_atom": 20, "magnetic_order": "none"}, "notes_on_the_results": {"notes": ["Not enough of the hybrid's runs finished soundly to give an energy.", "The remaining notes are on the crystal's structure and ground state.", "The crystal lies 20 meV per atom above another structure of this formula, a measured one (COD 1528988) in space group P2_1/c."]}, "run_times": {"this_calculation": ["Our DFT code, r²SCAN single point (12 atoms, 96 k-points): 13 s on 4 vCPUs (AMD EPYC).", "Our DFT code, HSE06 single point with band energies (12 atoms, 36 k-points, bands at 10 k-points): 60 s on 16 vCPUs (AMD EPYC).", "Our DFT code, r²SCAN single point with band energies (12 atoms, 128 k-points, bands at 4 k-points): 17 s on 4 vCPUs (AMD EPYC).", "Our DFT code, r²SCAN DFPT Γ-point phonons, permittivity and Born charges with their ground state (12 atoms, 96 k-points, further k-points of its own for the field's response): 32 s on 16 vCPUs (AMD EPYC).", "pydefect, finite-size charge corrections, 71 runs: 2 to 3 s each on 4 vCPUs, summing to 2.6 min."]}}